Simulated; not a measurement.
{"formula": "CaMgAu", "space_group": "Pnma", "property": "Bader charges", "method": {"name": "r²SCAN, with Bader's analysis of the density", "program": "our DFT code", "known_error": "In our tests on over 100 crystals, our DFT code's and VASP's mean charges of an element differed by 0.01 e in the median, and by about 0.3 e at most, in perchlorates, where our DFT code's match a calculation with all the electrons."}, "notes": ["A Bader charge is not an oxidation state: in a salt it's usually smaller, and in an alloy it also counts how the atoms share the space.", "Our own script averages the atoms' charges, and gives any maximum of the density on a bond between two like atoms of a non-metal or metalloid to those atoms.", "Electrons between the atoms, as in an electride, count as an atom's unless the density has a maximum there.", "The values leave out spin–orbit coupling."], "values": {"mean_charges_e": {"Ca": 1.37, "Mg": 1.35, "Au": -2.72}, "mean_basin_volumes_Å3": {"Ca": 15.0, "Mg": 9.0, "Au": 46.5}}, "structure": {"cell": {"a": 7.419, "b": 4.382, "c": 8.677}, "sites": [["Ca", "4c", 0.0348, 0.25, 0.1748], ["Mg", "4c", 0.1374, 0.25, 0.5613], ["Au", "4c", 0.2663, 0.25, 0.8737]], "relaxed_in": "r²SCAN", "starting_structure": "a calculated one from the Materials Cloud three-dimensional crystals database, as copied in the data set Massive Atomic Diversity"}, "ground_state": {"method": "r²SCAN", "program": "our DFT code", "energy_above_hull_meV_per_atom": 0, "magnetic_order": "none"}, "run_times": {"this_property": ["Our DFT code, r²SCAN single point with Bader charges (12 atoms, 320 k-points): 13 s on 16 vCPUs (AMD EPYC)."]}}